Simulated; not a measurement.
{"material": "amorphous SiO₂/largely crystalline HfO₂ with an oxide layer of 50% Al and 50% Sc", "family": "dipole layers between amorphous silica and largely crystalline hafnia", "design": {"dopant": "Sc", "codopant": "Al", "share": 50}, "added_cations_1e14_per_cm2": {"Al": 3.63, "Sc": 3.63}, "method": "Learned potentials made this structure. NEP89 quenched the two films, and PET-MAD relaxed them, and then, with every mass set to 25 u, melted the middle of the stack at 5000 K, held it at 3200 K for 4.5 ps, cooled it to 1400 K in 9 ps and then to 100 K, and relaxed it. r²SCAN at 500 eV (PAW, Γ point, dipole correction) then relaxed it for up to 12 steps, towards 0.12 eV/Å. Atoms tagged 0 stayed where the potentials put them, and those tagged 2 moved as one body. The undoped stacks' and crystalline oxides' values were calculated beforehand in the DFT code, with the same PAW files. A threshold shift is the vacuum step of a blank, which is the same stack with a layer of HfO₂, less this stack's.", "check_against_measurements": "This method missed its check: for six elements, differences between mean shifts were 0.32 V off, where 0.25 was allowed and predicting no change gives 0.44. That supports a large change's direction, and not its size. The other quantities are unchecked. Measured with Al alone, in other stacks: +40 mV for each 10¹⁴/cm² (Suarez-Segovia et al., IEEE Electron Device Letters), and +0.12 V for 0.56 nm of its oxide (Zheng et al., IEEE Transactions on Electron Devices, 2022). Measured with Sc alone, in other stacks: −0.05 V for a whole film of its oxide, with fixed charge taken out (Adachi et al., ECS Transactions 11(4), 157, 2007).", "limits": "There is no silicon channel, gate metal or fixed charge, and the layer was put at the interface by hand. The potentials have no explicit long-range electrostatics. PET-MAD's energies favour large dipoles more than r²SCAN's do, so it probably exaggerates differences between layers. The slab's free faces can set its gap. The melt's height is fixed by an assumed volume for each oxide, which the added thickness mostly repeats.", "note": "This is one small glass. Its step scatters from glass to glass by 0.6 to 1.2 V, depending on the layer, so only the mean of many is a prediction. A state's shares are as the DFT code divides it among the atoms, and another division would give other shares.", "zero_of_the_shifts": "The blank only adds HfO₂ to HfO₂, which should shift nothing, yet its vacuum step lies 0.26 ± 0.05 V from that of the stack with no layer, for an unknown cause. So the zero of these shifts is unsure by about that much, and those from the blank were mostly more negative than the measured ones. This layer's mean shift is negative from the blank and positive from the stack with no layer, so the calculation doesn't show which way it moves a threshold.", "threshold_shift_of_all_cells_V": {"mean": -0.108, "standard_error": 0.071, "cells": 127, "mean_from_the_stack_with_no_layer": 0.156}, "r2SCAN": {"vacuum_step_hafnia_less_silica_eV": -2.289, "slab_gap_eV": 3.787, "highest_filled_state_shares": {"O": 0.95, "Si": 0.02, "Hf": 0.0, "Sc": 0.02, "Al": 0.01}, "lowest_empty_state_shares": {"O": 0.4, "Si": 0.0, "Hf": 0.6, "Sc": 0.0, "Al": 0.0}, "threshold_shift_V": 0.719, "largest_force_left_eV_per_angstrom": 0.117, "dopants": {"Al": {"effective_coordination_number": 3.98, "oxygen_bond_angstrom": 1.777, "share_of_its_oxygens_on_Si": 0.31, "share_of_its_oxygens_on_Hf": 0.56}, "Sc": {"effective_coordination_number": 4.04, "oxygen_bond_angstrom": 2.023, "share_of_its_oxygens_on_Si": 0.4, "share_of_its_oxygens_on_Hf": 0.47}}, "Si_O_Si_bridges": 43, "oxygens_on_one_Si": 10, "O_O_bonds": 0}, "structure_from_the_learned_potentials": {"cell_angstrom": [10.5, 10.5, 29.0], "elements": "O Si Si O O Si Si O O Si O O O O O O Si Si O O O O O Si O O O O O Si O O Si Si Si O O O O O Si O Si O O Si O Si O O O O O O Si Si Si O Si O Si O O O O O Si Si Si O O O O O O O Hf O O Hf Hf O Hf O Hf O O Hf O O O Hf O O Hf O Hf O O Hf O O O O Hf O O O Hf Hf O O O Hf O Hf O Hf O O O Hf O Hf O Hf O O O Hf O O Hf O O Hf O Hf O O O Hf O O O O O O Sc O Al O Sc O O O O Sc O O Sc Al Al Al", "tags": "01110110100100100000110011110000010110001101001101000110001101001101100012212112121121211212222111121122221221122221211121122112121112212211212211111111111111111111", "positions_angstrom": [[3.617, 1.126, 7.584], [0.173, 2.35, 11.808], [3.944, 10.038, 15.131], [7.148, 2.339, 12.901], [2.63, 7.328, 5.757], [5.543, 6.002, 12.611], [3.106, 1.455, 11.662], [6.095, 4.151, 5.994], [6.604, 6.799, 13.515], [1.507, 3.139, 6.38], [9.418, 0.23, 6.211], [1.796, 8.351, 10.067], [2.141, 4.634, 6.141], [0.182, 6.115, 6.203], [6.143, 2.917, 10.39], [10.441, 2.784, 6.048], [6.279, 2.517, 6.184], [1.749, 6.162, 6.533], [7.219, 9.412, 7.063], [8.988, 1.961, 8.134], [2.942, 10.4, 12.006], [0.041, 3.918, 11.815], [2.459, 2.173, 5.483], [8.832, 9.543, 7.164], [5.736, 4.396, 12.636], [4.426, 8.534, 11.199], [8.392, 8.153, 10.423], [2.005, 8.097, 12.576], [9.32, 8.074, 6.768], [2.61, 7.685, 8.853], [4.846, 8.746, 6.524], [6.202, 2.205, 7.783], [6.778, 5.261, 6.985], [8.651, 9.482, 11.344], [9.443, 6.507, 7.139], [10.399, 1.647, 10.34], [5.45, 10.255, 15.699], [1.699, 2.822, 7.975], [9.465, 6.393, 8.771], [7.808, 2.2, 5.733], [0.882, 8.208, 11.388], [5.782, 6.381, 11.019], [3.26, 8.761, 6.3], [0.027, 6.825, 11.218], [5.09, 1.649, 5.468], [9.194, 1.832, 6.509], [2.917, 1.647, 10.075], [3.44, 8.919, 12.401], [9.324, 9.931, 8.662], [8.366, 5.575, 11.157], [3.969, 6.852, 9.166], [2.619, 8.9, 7.778], [6.53, 4.688, 8.484], [10.324, 9.426, 11.602], [5.927, 2.921, 12.026], [3.077, 2.262, 8.611], [6.088, 8.315, 7.43], [6.265, 6.781, 6.94], [9.089, 6.7, 10.305], [1.705, 1.972, 12.361], [3.602, 1.123, 5.953], [4.482, 2.1, 12.211], [8.343, 5.433, 6.64], [1.749, 6.509, 8.141], [8.244, 0.387, 10.599], [7.847, 9.343, 12.698], [5.746, 3.326, 8.862], [9.251, 0.923, 9.411], [5.106, 7.513, 10.144], [5.972, 8.356, 9.063], [3.092, 10.142, 5.45], [4.138, 3.494, 8.711], [1.282, 6.041, 19.785], [0.275, 7.852, 21.526], [0.324, 9.603, 23.481], [1.469, 9.462, 19.94], [1.69, 9.601, 22.006], [9.347, 7.103, 13.865], [8.032, 8.78, 15.397], [6.938, 2.595, 22.025], [10.427, 7.866, 19.299], [5.527, 0.85, 21.536], [8.014, 2.689, 17.587], [1.521, 2.756, 19.823], [9.53, 4.346, 23.117], [4.527, 9.938, 18.699], [8.382, 9.599, 23.546], [0.083, 4.346, 19.313], [1.371, 4.334, 17.722], [8.05, 4.344, 21.738], [8.266, 2.168, 15.741], [6.938, 6.096, 22.024], [3.125, 9.6, 23.54], [8.384, 6.099, 23.546], [1.689, 2.6, 22.003], [6.665, 9.608, 19.983], [5.463, 8.047, 19.427], [4.338, 2.403, 19.515], [6.739, 4.314, 17.804], [6.942, 9.597, 22.02], [9.536, 9.667, 19.101], [0.393, 9.538, 15.021], [5.568, 2.595, 23.497], [5.523, 4.344, 21.538], [1.688, 6.102, 22.006], [2.804, 7.852, 21.722], [3.611, 6.22, 16.312], [8.053, 7.847, 21.733], [9.528, 7.848, 23.116], [5.497, 4.177, 19.446], [0.825, 2.161, 15.589], [5.524, 7.84, 21.538], [8.383, 2.594, 23.55], [9.53, 0.848, 23.115], [5.569, 6.093, 23.497], [2.619, 9.452, 18.12], [0.273, 4.35, 21.525], [5.704, 0.896, 19.446], [2.287, 4.019, 14.893], [1.286, 7.867, 17.786], [0.326, 2.601, 23.482], [0.316, 4.187, 15.745], [6.861, 2.631, 19.859], [4.271, 4.349, 23.118], [5.568, 9.597, 23.487], [2.56, 6.158, 17.904], [3.69, 4.719, 18.862], [2.807, 0.849, 21.72], [9.287, 4.516, 17.414], [4.272, 7.848, 23.118], [6.434, 6.129, 19.749], [4.033, 6.288, 13.098], [0.205, 0.726, 19.379], [2.803, 4.353, 21.722], [0.324, 6.099, 23.483], [6.922, 9.591, 16.734], [0.278, 0.855, 21.524], [4.273, 0.848, 23.117], [3.453, 2.484, 17.079], [9.56, 2.406, 18.9], [8.055, 0.847, 21.73], [7.953, 6.086, 18.117], [3.126, 2.6, 23.533], [3.126, 6.102, 23.538], [3.067, 0.89, 14.736], [4.13, 9.065, 13.841], [1.544, 0.614, 17.986], [3.119, 9.246, 16.243], [2.822, 5.932, 14.603], [9.357, 4.094, 14.323], [2.881, 3.047, 18.597], [9.269, 7.42, 17.493], [10.146, 7.857, 15.58], [6.576, 7.843, 17.736], [9.212, 6.008, 19.638], [3.635, 7.572, 18.911], [7.044, 0.849, 17.853], [0.858, 0.657, 14.227], [9.831, 1.647, 13.088], [0.851, 6.113, 15.446], [9.541, 5.393, 12.699], [7.818, 7.994, 13.784], [2.636, 2.414, 15.607], [8.492, 2.512, 14.005]]}, "structure_after_r2SCAN": {"cell_angstrom": [10.5, 10.5, 29.0], "elements": "O Si Si O O Si Si O O Si O O O O O O Si Si O O O O O Si O O O O O Si O O Si Si Si O O O O O Si O Si O O Si O Si O O O O O O Si Si Si O Si O Si O O O O O Si Si Si O O O O O O O Hf O O Hf Hf O Hf O Hf O O Hf O O O Hf O O Hf O Hf O O Hf O O O O Hf O O O Hf Hf O O O Hf O Hf O Hf O O O Hf O Hf O Hf O O O Hf O O Hf O O Hf O Hf O O O Hf O O O O O O Sc O Al O Sc O O O O Sc O O Sc Al Al Al", "tags": "01110110100100100000110011110000010110001101001101000110001101001101100012212112121121211212222111121122221221122221211121122112121112212211212211111111111111111111", "positions_angstrom": [[3.617, 1.126, 7.584], [0.165, 2.289, 11.751], [3.898, 9.861, 15.024], [7.072, 2.253, 12.853], [2.63, 7.328, 5.757], [5.505, 5.949, 12.569], [3.068, 1.395, 11.632], [6.095, 4.151, 5.994], [6.549, 6.711, 13.528], [1.507, 3.139, 6.38], [9.418, 0.23, 6.211], [1.754, 8.333, 10.052], [2.141, 4.634, 6.141], [0.182, 6.115, 6.203], [6.12, 2.882, 10.378], [10.441, 2.784, 6.048], [6.279, 2.517, 6.184], [1.749, 6.162, 6.533], [7.219, 9.412, 7.063], [8.988, 1.961, 8.134], [2.86, 10.34, 11.973], [0.012, 3.854, 11.756], [2.459, 2.173, 5.483], [8.832, 9.543, 7.164], [5.671, 4.341, 12.599], [4.385, 8.532, 11.127], [8.381, 8.137, 10.405], [1.959, 8.05, 12.553], [9.32, 8.074, 6.768], [2.61, 7.685, 8.853], [4.846, 8.746, 6.524], [6.202, 2.205, 7.783], [6.778, 5.261, 6.985], [8.624, 9.466, 11.324], [9.443, 6.507, 7.139], [10.424, 1.584, 10.292], [5.38, 10.081, 15.645], [1.699, 2.822, 7.975], [9.465, 6.393, 8.771], [7.808, 2.2, 5.733], [0.841, 8.172, 11.366], [5.794, 6.383, 11.007], [3.26, 8.761, 6.3], [-0.007, 6.79, 11.205], [5.09, 1.649, 5.468], [9.194, 1.832, 6.509], [2.906, 1.606, 10.054], [3.393, 8.857, 12.329], [9.324, 9.931, 8.662], [8.329, 5.544, 11.121], [3.969, 6.852, 9.166], [2.619, 8.9, 7.778], [6.53, 4.688, 8.484], [10.297, 9.399, 11.619], [5.863, 2.862, 11.994], [3.077, 2.262, 8.611], [6.088, 8.315, 7.43], [6.265, 6.781, 6.94], [9.064, 6.679, 10.29], [1.681, 1.931, 12.328], [3.602, 1.123, 5.953], [4.432, 2.038, 12.2], [8.343, 5.433, 6.64], [1.749, 6.509, 8.141], [8.231, 0.379, 10.589], [7.803, 9.289, 12.667], [5.746, 3.326, 8.862], [9.236, 0.909, 9.392], [5.111, 7.503, 10.122], [5.972, 8.356, 9.063], [3.092, 10.142, 5.45], [4.138, 3.494, 8.711], [1.195, 5.761, 19.6], [0.185, 7.545, 21.328], [0.233, 9.296, 23.283], [1.396, 9.169, 19.747], [1.599, 9.295, 21.808], [9.292, 6.998, 13.791], [7.999, 8.649, 15.335], [6.848, 2.288, 21.827], [10.345, 7.563, 19.108], [5.437, 0.543, 21.338], [7.952, 2.42, 17.422], [1.451, 2.462, 19.634], [9.44, 4.039, 22.919], [4.476, 9.636, 18.483], [8.292, 9.292, 23.348], [-0.006, 4.059, 19.126], [1.298, 4.069, 17.551], [7.959, 4.038, 21.54], [8.253, 1.922, 15.598], [6.848, 5.789, 21.826], [3.035, 9.293, 23.343], [8.294, 5.792, 23.348], [1.599, 2.294, 21.806], [6.583, 9.301, 19.782], [5.379, 7.737, 19.235], [4.261, 2.106, 19.321], [6.664, 4.026, 17.622], [6.851, 9.29, 21.822], [9.461, 9.373, 18.919], [0.329, 9.38, 14.924], [5.478, 2.288, 23.299], [5.432, 4.037, 21.34], [1.598, 5.795, 21.808], [2.714, 7.545, 21.524], [3.576, 5.96, 16.165], [7.962, 7.54, 21.535], [9.438, 7.541, 22.918], [5.42, 3.885, 19.249], [0.768, 1.979, 15.417], [5.434, 7.534, 21.34], [8.293, 2.288, 23.352], [9.44, 0.541, 22.917], [5.479, 5.786, 23.299], [2.549, 9.157, 17.929], [0.182, 4.043, 21.327], [5.622, 0.604, 19.26], [2.24, 3.825, 14.718], [1.202, 7.587, 17.579], [0.235, 2.294, 23.284], [0.262, 3.974, 15.595], [6.777, 2.338, 19.678], [4.181, 4.042, 22.921], [5.477, 9.29, 23.29], [2.492, 5.876, 17.727], [3.606, 4.443, 18.714], [2.716, 0.542, 21.522], [9.227, 4.238, 17.26], [4.181, 7.541, 22.921], [6.36, 5.824, 19.574], [3.979, 6.243, 12.988], [0.136, 0.427, 19.177], [2.712, 4.047, 21.524], [0.234, 5.792, 23.285], [6.826, 9.33, 16.657], [0.187, 0.548, 21.326], [4.182, 0.541, 22.919], [3.384, 2.271, 16.899], [9.498, 2.115, 18.729], [7.965, 0.54, 21.532], [7.864, 5.798, 17.932], [3.036, 2.293, 23.335], [3.036, 5.795, 23.34], [2.998, 0.684, 14.619], [4.175, 8.963, 13.713], [1.479, 0.32, 17.791], [3.058, 8.982, 16.059], [2.763, 5.736, 14.453], [9.258, 3.952, 14.224], [2.806, 2.779, 18.425], [9.197, 7.128, 17.34], [10.13, 7.683, 15.496], [6.491, 7.517, 17.56], [9.115, 5.712, 19.469], [3.54, 7.295, 18.741], [6.99, 0.594, 17.706], [0.796, 0.452, 14.056], [9.789, 1.541, 12.97], [0.804, 5.906, 15.282], [9.499, 5.304, 12.648], [7.78, 7.909, 13.711], [2.573, 2.225, 15.427], [8.448, 2.357, 13.891]]}, "run_times": ["melt and quench of 2 cells with the learned potential PET-MAD, 64 runs (164 atoms): 2,060 to 5,225 s each on 4 vCPUs (AMD EPYC, Intel Xeon).", "r²SCAN relaxation, 128 runs (164 atoms): 98 to 963 s each on 16 vCPUs (AMD EPYC, Intel Xeon).", "HSE06 single point, 4 runs (164 atoms): 377 to 1,376 s each on 16 vCPUs (AMD EPYC, Intel Xeon)."]}